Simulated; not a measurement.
{"formula": "Sr2CoScAsO3", "space_group": "P4/nmm", "property": "dilute substitutional solute", "of": {"solute": "Si"}, "method": {"name": "r²SCAN supercell, relaxed in a fixed cell and corrected for its strain", "program": "dft", "known_error": "In pure non-magnetic metals, plain r²SCAN missed 22 measured heats of solution by 0.13 eV on average and up to 0.5, 32 changes of volume by 0.6 Å³ and up to 3.8, with transition metals' the worst, and 18 bindings with a vacancy by 0.07 eV and up to 0.2, and all three heats at saturation were 0.3 to 0.7 eV too high; no compound was checked; no magnet was checked in this functional."}, "notes": ["An element's sites are numbered in the order in which the structure lists them.", "The remaining notes are on the crystal's structure and ground state.", "Without a U, r²SCAN can turn an insulating oxide or halide with moments into a metal.", "r²SCAN can give a metal moments that are too large, or that the real one lacks, and can choose the wrong order."], "caution": "The crystal's structure or ground state is in some doubt; see the notes after the results.", "structure": {"origin_choice": 2, "cell": {"a": 4.047, "c": 15.478}, "sites": [["Sr", "2c", 0.25, 0.25, 0.1821], ["Sr", "2c", 0.25, 0.25, 0.4124], ["Co", "2a", 0.75, 0.25, 0], ["Sc", "2c", 0.25, 0.25, 0.6957], ["As", "2c", 0.25, 0.25, 0.9258], ["O", "2c", 0.25, 0.25, 0.5679], ["O", "4f", 0.75, 0.25, 0.2827]], "relaxed_in": "r²SCAN", "starting_structure": "a calculated one from the Open Quantum Materials Database"}, "values": {"replaces": "Sc", "heat_of_solution_from_its_element_eV": -2.28, "chemical_potential_of_the_replaced_atom_for_that_heat_from_its_element_eV": -4.69, "heat_of_solution_at_saturation_eV": 1.53, "change_of_volume_Å3_per_solute_atom": -17.9}, "ground_state": {"method": "r²SCAN", "program": "dft", "energy_above_hull_meV_per_atom": 0, "magnetic_order": "ferromagnetic", "kind_of_order_is_decided_in_this_method": false}, "notes_on_the_results": {"notes": ["One atom of Si took the place of one of Sc or As or Co or Sr or O in a ferromagnetic supercell of 80 atoms that repeats every 9.0 Å, and the atoms were relaxed in the fixed cell. Each of seven unlike sites was calculated.", "Its heat of solution on Sc is −2.28 eV, counted from Si (space group Fd-3m), so dissolving it gives off heat. That is for the growth of the host that favours the solute most, with a chemical potential, counted from the element at 0 K, of −4.69 eV for Sc, in equilibrium with elemental Co, solid SrO from the Materials Project, solid SrSc₂O₄ from the Materials Project and solid CoAs₂ from the Materials Project. The heat would be −0.12 eV on As, 1.08 eV on Co, 1.37 eV on Sr2, 2.18 eV on Sr1, 4.59 eV on O1 and 6.08 eV on O2, in the growth that favours each. So those differences needn't be site preferences. The Si prefers the site of Sc to that of As by 2.53 eV where the host is grown poorest in Sc or Sr, the site of Sc to that of As by 1.07 eV where it is poorest in As or O, and the site of Sc to that of As by 2.26 eV where it is poorest in Co. At saturation the heat on Sc is 1.53 eV, with chemical potentials, counted from the elements at 0 K, of −2.84 eV for Si and −3.71 eV for Sc, in equilibrium with elemental Co, solid SrCo₂As₂ from the Materials Project, solid SrSc₂O₄ from the Materials Project, solid SrAs from the Materials Project and solid Sr₂SiO₄ from the Materials Project. The higher the heat at saturation, the less dissolves.", "With the Si on Sc, relaxing moves the nearest atoms: 5 O by 0.15 to 0.27 Å inwards. The Si ends 0.15 Å off the site, and as nearest neighbours has 5 O at 1.69 to 1.80 Å. By the cell's stress and the host's bulk modulus, each atom of Si would shrink the crystal by 17.9 Å³, or 113% of a mean atom's volume. For the fixed cell's strain, 0.06 eV has been taken off its energy there. For a large misfit, larger cells changed the heats by up to 0.2 eV in our three tests, and may change them by more. The Si has next to no moment. It changes the crystal's net moment by +0.43 μB.", "On As the Si would change the volume by −0.8 Å³, has next to no moment, and has 4 Co at 2.25 Å. On Co it would change the volume by +8.5 Å³, has next to no moment, and has 4 As at 2.42 to 2.53 Å and 2 Co at 2.46 Å. On Sr2 it would change the volume by +1.4 Å³, ends 0.83 Å off the site, has next to no moment, and has 2 O at 1.68 Å. On Sr1 it would change the volume by −4.0 Å³, ends 0.60 Å off the site, has next to no moment, and has 3 O at 1.77 to 1.83 Å. On O1 it would change the volume by +20.1 Å³, has a moment of 0.45 μB along the host's, and has 1 Sc at 2.56 Å and 3 Sr at 2.76 to 3.06 Å.", "No site between the atoms was calculated. Each cell was relaxed again after the Si had been pushed 0.3 Å off its place, so that no symmetry could hold it. That gained no more than 0.02 eV. A lower form may still have been missed. Zero-point motion and the entropy of vibrations are left out.", "The remaining notes are on the crystal's structure and ground state.", "The magnetic order is undecided, since the lowest states are too close to rank with confidence."]}, "run_times": {"this_property": ["Choice of a supercell: 2 s on 16 vCPUs (AMD EPYC).", "r²SCAN single point, 3 runs (16 atoms, 600 k-points, spin-polarised): 2.0 to 3.5 min each on 16 vCPUs (AMD EPYC), summing to 8.9 min.", "r²SCAN single point, 7 runs (80 atoms, 120 k-points, spin-polarised): 6.3 to 13 min each on 32 vCPUs, summing to 67 min.", "r²SCAN relaxation in a fixed cell, 21 runs (80 atoms, 18 k-points, spin-polarised): from 3.2 min (5 steps) to 17 min (12 steps) on 16 vCPUs (AMD EPYC), summing to 2.2 h.", "Together these used 74 vCPU-hours.", "Its runs, timed or not, include those on the perfect crystal, but not any shared ones behind its elements' energies and its competing phases."]}}